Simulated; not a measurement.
{"formula": "Sr3Ti2O5F4", "space_group": "I4/mmm", "property": "Seebeck coefficient against doping and temperature", "of": {"carriers": "electrons"}, "method": {"name": "Boltzmann equation at a constant relaxation time, on r²SCAN's bands with spin–orbit coupling", "program": "The DFT code and BoltzTraP2 26.3.1", "known_error": "In our only tests with gaps over 1 eV in r²SCAN, on three oxides and TiCoSb, whose gaps reach 2.2 eV, it fell short of all 14 measured coefficients, typically by a third. Our checks add no k-points between the lines that a note describes, so a value can occasionally be off by several times what they show, above all where many bands cross near an edge, as in a supercell."}, "notes": ["Each mass is that of one parabolic band with as many electrons and the same conductivity or Seebeck coefficient.", "While one sign of carrier conducts, the coefficient depends on how the relaxation time changes with energy, and not on its length. The second set of values has scattering in proportion to the density of states, which in doped crystals missed measurements by more, nearly always falling short, and sometimes had the wrong sign.", "Doping only moves the Fermi level in the static crystal's bands, which is crude at 10²¹ per cm³. Phonon drag and polarons are left out, and whether the crystal can be so doped or so heated isn't calculated.", "The remaining notes are on the crystal's structure and ground state.", "The gap in r²SCAN is typically 20 to 30% too narrow, by our tests."], "caution": "Some of these results are doubtful; see the notes after them.", "structure": {"cell": {"a": 3.889, "c": 23.202}, "sites": [["Sr", "2a", 0, 0, 0], ["Sr", "4e", 0, 0, 0.186], ["Ti", "4e", 0, 0, 0.4174], ["O", "2b", 0, 0, 0.5], ["O", "8g", 0, 0.5, 0.0845], ["F", "4d", 0, 0.5, 0.25], ["F", "4e", 0, 0, 0.3329]], "relaxed_in": "r²SCAN", "starting_structure": "a calculated one from the Open Quantum Materials Database"}, "values": {"net_doping_per_cm3": [1e+18, 1e+19, 1e+20, 1e+21], "seebeck_coefficient_microvolt_per_K": {"300 K": [-499, -302, -127, -103], "600 K": [-648, -452, -271, -156], "900 K": [-747, -549, -357, -192]}, "seebeck_coefficient_with_scattering_by_density_of_states_microvolt_per_K": {"300 K": [-469, -270, -67, 23], "600 K": [-545, -347, -153, -30], "900 K": [-622, -424, -231, -92]}, "seebeck_coefficient_by_axis_microvolt_per_K": {"a": {"300 K": [-499, -302, -127, -103], "600 K": [-648, -452, -271, -156], "900 K": [-747, -549, -357, -192]}, "c": {"300 K": [null, null, null, null], "600 K": [null, null, null, null], "900 K": [null, null, null, null]}}, "conductivity_over_relaxation_time_1e18_per_ohm_m_s": {"300 K": [0.042, 0.42, 3.9, 21], "600 K": [0.03, 0.3, 2.8, 20], "900 K": [0.023, 0.23, 2.3, 20]}, "conductivity_over_relaxation_time_by_axis_1e18_per_ohm_m_s": {"a": {"300 K": [0.064, 0.63, 5.8, 31], "600 K": [0.045, 0.45, 4.2, 31], "900 K": [0.035, 0.35, 3.4, 29]}, "c": {"300 K": [null, null, null, null], "600 K": [null, null, null, null], "900 K": [null, null, null, null]}}, "undoped_seebeck_coefficient_microvolt_per_K": {"900 K": -198}, "undoped_seebeck_coefficient_with_scattering_by_density_of_states_microvolt_per_K": {"900 K": -367}, "undoped_seebeck_coefficient_by_axis_microvolt_per_K": {"a": {"900 K": -198}, "c": {"900 K": null}}, "undoped_conductivity_over_relaxation_time_1e18_per_ohm_m_s": {"900 K": 3.6e-05}, "undoped_conductivity_over_relaxation_time_by_axis_1e18_per_ohm_m_s": {"a": {"900 K": 5.4e-05}, "c": {"900 K": null}}, "undoped_carriers_of_each_sign_per_cm3": {"900 K": 880000000000000.0}, "fermi_level_above_the_conduction_band_bottom_eV": {"300 K": [-0.1, -0.03, 0.05, 0.18], "600 K": [-0.26, -0.14, -0.01, 0.15], "900 K": [-0.46, -0.28, -0.09, 0.11]}, "conductivity_mass_in_electron_masses": {"300 K": [0.67, 0.67, 0.73, 1.4], "600 K": [0.94, 0.95, 1.0, 1.4], "900 K": [1.2, 1.2, 1.2, 1.4]}, "seebeck_mass_in_electron_masses": {"300 K": [1.0, 1.0, 1.0, 3.7], "600 K": [1.7, 1.7, 1.9, 3.2], "900 K": [2.4, 2.4, 2.5, 3.0]}, "highest_power_factor_over_relaxation_time_1e10_W_per_m_K2_s": {"300 K": 22, "600 K": 50, "900 K": 73}, "doping_at_that_power_factor_per_cm3": {"300 K": 1e+21, "600 K": 1e+21, "900 K": 1e+21}, "seebeck_coefficient_at_that_power_factor_microvolt_per_K": {"300 K": -103, "600 K": -156, "900 K": -192}, "gap_of_these_bands_eV": 2.02}, "ground_state": {"method": "r²SCAN", "program": "dft", "energy_above_hull_meV_per_atom": 53, "magnetic_order": "none"}, "notes_on_the_results": {"notes": ["The bands have a gap of 2.02 eV, against a gap of 2.02 eV without spin–orbit coupling.", "Within 0.3 eV of their bottom, the conduction bands have minima at Γ (one valley), at the zone-boundary point k = (0, 0, 1) (one valley, 0.09 eV higher), at the zone-boundary point k = (0, 0, 1) (one valley, 0.15 eV higher) and at the zone-boundary point k = (0, 0, 1) (one valley, 0.18 eV higher). Here k is in the reciprocal axes of the conventional cell. Valleys with a barrier of under 15 meV between them count as one. Where two bands cross, the interpolation can make the crossing look like a valley.", "The sums count the calculated bands' states within 1.2 eV of the band edges, with BoltzTraP2's limit on the Fermi function's argument (fd._FD_XMAX) set to 60. For the second set, our script finds the mean squared velocity at each energy in bins of 0.005 meV, on up to eight randomly shifted k-meshes.", "BoltzTraP2 interpolated the bands from 553 k-points that symmetry leaves distinct, and misses further points near the edges by about 1 meV. The crystal's lattice planes lie up to 11.6 Å apart, so each k-point near a band edge was put on a line of 16 across the zone, at right angles to those planes. As a check, the sums were repeated with lines of half as many, and with a Fourier series that is smoother from one line to the next, each time with other random shifts. That changes the given tables of Seebeck coefficients and conductivities by 4% or less, with a coefficient's size taken as at least 86 μV/K and at most 500. Any that it changes by over 5%, or doesn't give, is null, as is an axis's coefficient wherever its conductivity is. So is any mass or power factor that rests on one, or itself changes by over 10%, or whose best doping isn't settled.", "The undoped values hang on the gap, and the coefficient above all on the assumption that electrons and holes have the same relaxation time. At 900 K they hold only for a perfect crystal, since a real one's defects can outnumber so few carriers. At 300 and 600 K so few carriers cross the gap that they aren't given.", "The values without an axis are for grains of all orientations side by side. It can conduct under 5% as well along c as it does at best, so the coefficient there is of little use.", "The highest power factor is sought among the dopings of 10¹⁷ to 10²¹ per cm³ that give the coefficient the carriers' own sign, and leave the Fermi level within 0.5 eV of the gap. At 300, 600 and 900 K it is still rising at one of those limits."]}, "run_times": {"this_property": ["r²SCAN+SOC single point with band energies, 3 runs (14 atoms, 49 k-points): from 12 s (bands at 36 k-points) to 29 s (bands at 127 k-points) on 16 vCPUs (AMD EPYC), summing to 54 s.", "r²SCAN+SOC single point with band energies, 2 runs (14 atoms, 49 k-points): 43 s (bands at 200 k-points) and 53 s (bands at 201 k-points) on 16 vCPUs (Intel Xeon).", "BoltzTraP2, band interpolation and Boltzmann transport, 3 runs (14 atoms, 8 bands): from 31 s (305 irreducible k-points) to 39 s (553 irreducible k-points) on 4 vCPUs (AMD EPYC), summing to 1.8 min.", "BoltzTraP2, band interpolation and search for valleys (14 atoms, 8 bands, 158 irreducible k-points): 3 s on 4 vCPUs (Intel Xeon).", "Together these used 47 vCPU-minutes."]}}